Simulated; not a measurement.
{"formula": "LaSe", "space_group": "Fm-3m", "property": "optical response and colour of a metal", "method": {"name": "r²SCAN+rVV10", "program": "dft", "known_error": "In our tests on 21 metals, its reflectance near 633 nm missed the measured one by 4 percentage points in the median, but by 19 to 28 in copper, TiN and AuAl₂, and in an earlier test by 38 in VN."}, "notes": ["The spectrum is that of independent particles, without local fields or spin–orbit coupling. The free electrons' damping isn't calculated, but taken as 0.1 eV. The transitions between bands are smeared by 0.1 eV, and their lifetimes, which would smooth peaks and dips, are left out.", "A reflectance is a flat surface's at normal incidence, and the colour is that of its mirror reflection in daylight. They and ε are means over polarisations. The film is free-standing and has that mean ε, and the sunlight is AM1.5G. The sphere is far smaller than the wavelength, and a value for a range is a mean over photon energy. The dip is the lowest clear local minimum from 390 to 750 nm, and its place is only rough.", "r²SCAN+rVV10 misplaces the f levels of La, so the transitions from or to them are unreliable.", "The lowest plasmon is taken as the first energy at which ε₁ rises through zero with an ε₂ under 2, or under 5 if that zero is sharp. The strongest peak of energy loss can lie far higher. Over 8 eV ε₁ often grazes zero, so the plasmon can be many eV wide, and another zero could have counted. Its energy hasn't been tested against measurement."], "values": {"unscreened_plasma_energy_of_free_electrons_eV": 5.51, "lowest_plasmon_eV": 11.44, "interband_onset_eV": null, "reflectance_percent": {"450 nm": 18, "550 nm": 23, "633 nm": 37, "650 nm": 44}, "permittivity_at_633_nm": {"ε1": -1.3, "ε2": 2.5}, "dip_in_reflectance": {"wavelength_nm": 400, "reflectance_percent": 7}, "interband_ε2": {"0.5 eV": 8.7, "0.75 eV": 4.2, "1 eV": 2.5, "1.25 eV": 2.0, "1.5 eV": 2.2, "2 eV": 2.2, "3 eV": 1.5, "5 eV": 7.4}, "plasmonic_quality_−ε1/ε2_at_633_nm": 0.51, "colour_CIELAB": {"L*": 58, "a*": 1, "b*": 13, "C*": 13}, "sunlight_absorbed_by_an_opaque_piece_percent": 43, "daylight_through_a_10_nm_film_percent": 69, "absorption_of_a_small_sphere_in_water_um2_per_um3": {"400 to 700 nm": 36, "700 to 1350 nm": 19}, "mean_interband_ε2_from_800_to_2500_nm": 3.4}, "structure": {"cell": {"a": 6.08}, "sites": [["La", "4a", 0, 0, 0], ["Se", "4b", 0.5, 0.5, 0.5]], "relaxed_in": "r²SCAN+rVV10", "starting_structure": "a measured one from the Crystallography Open Database"}, "ground_state": {"method": "r²SCAN+rVV10", "program": "dft", "energy_above_hull_meV_per_atom": 0, "magnetic_order": "none"}, "notes_on_the_results": {"notes": ["The mean ε₁ first rises through zero at 2.10 eV, but with an ε₂ of 2.8 that is too damped to count as a plasmon. With such a loss a zero counts only if its width is under a fifth of its energy, and this one's is 0.65 eV. The lowest zero that is sharp, or has little loss, is the plasmon at 11.44 eV.", "Up to 8 eV, the mean ε₂ of the transitions between bands has local peaks of 4.1 at 2.4 eV, 9.4 at 5.8 eV and 8.9 at 7.6 eV. It is already over 1 at 0.3 eV, the lowest energy that is looked at, so no onset is given. A clear window, in which it stays under 1 just above the plasmon, is looked for only where the plasmon lies under 5 eV.", "Between 0.5 and 5 eV, a small sphere of it in water absorbs with its most prominent peak at 1.80 eV, where its cross-section for each volume is 76 μm² per μm³ and ε is −3.2 + 2.5i. The sphere's plasmon needs ε₁ near −3.5 and a small ε₂."]}, "run_times": {"this_property": ["r²SCAN+rVV10 single point with independent-particle optics (2 atoms, 1,024 k-points, 29 empty bands): 12 s on 4 vCPUs (AMD EPYC)."]}}